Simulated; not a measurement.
{"defect": "a vacancy of O", "place": "0.8 Å into the amorphous Al₂O₃ from interface 1, the Ga face, (0001), of Al₀.₂₅Ga₀.₇₅N under Al₂O₃", "stack": "Al₂O₃ on Al₀.₂₅Ga₀.₇₅N(0001)", "series": ["the vacancy at site 157 in a stack of Al₂O₃ on GaN(0001), and in stacks of the same bonding, by the channel's share of Al"], "model": "The clean cell has 285 atoms and is 11.5 × 11.5 Å in the plane. It repeats 13 Å of Al₀.₂₅Ga₀.₇₅N and 11 Å of amorphous Al₂O₃, with no vacuum. The cell is a periodic stack of 13 Å of Al₀.₂₅Ga₀.₇₅N(0001), at GaN's r²SCAN lattice in the plane, and 11 Å of amorphous Al₂O₃, of about 3.2 g/cm³. The alloy's Al atoms lie at random, while its band edges are those of an ordered crystal. The channel's two faces have 12 N–Al, 10 Ga–O, 4 Al–O, 3 N–H and 1 Ga–H bonds. The film has just enough oxygen to close every shell. The learned potentials NEP89 and PET-MAD melted the film and cooled it over about 110 ps, with restraints that kept the faces' chosen bonds, the layers and a small dipole, and hindered its crystallising. It was chosen from several such quenches for a clean gap and a weak field in the channel, in r²SCAN, as Al₂O₃ on GaN(0001), whose elements were then changed. r²SCAN made and undid 24 defects in it, to let it settle, and relaxed its atoms and its period. A real interface has many local structures, and this is only one model. The disorder of so small a cell leaves a built-in field of about 0.6 V/nm in the film, in HSE06, which shifts its levels with depth. The Al₂O₃ has partly ordered, following the crystal, with its O in five planes, so it is no true glass, though its band edges are taken as the glass's.", "method": "Plane-wave PAW DFT in our DFT code, with waves that fade out about a cutoff of 510 eV and end at 561, the one k-point (¼, ¼, ¼) and 0.01 eV of Gaussian smearing. The meta-GGA r²SCAN and the screened hybrid HSE06 each relaxed all the atoms, at a fixed lattice. The learned potential PET-MAD, which knows no charge, relaxed 50 starts near this site and proposed 14 forms. Rough neutral single points, and then the relaxed states' orbitals, suggested which charges could be stable with the Fermi level between about -0.3 and 5.1 eV on HSE06's scale below. No charge past ±4 was tried, nor past ±2 in a cell that differs from the clean one only by an O atom or an added H. r²SCAN relaxed the likeliest forms, and some that were built by rule, with the charge +2, +1, 0 or −1. In each charge that it held, it also relaxed any new form among the lowest two that another learned potential found from those forms and 32 or more distortions. That search had two rounds, whose starts and forms are counted together, repeats included. The second had more and other distortions, and handed up to twice as many forms to r²SCAN. HSE06 relaxed the lowest of them and further starts, with the charge +2, +1 or 0. Each charge's lowest state was then solved again, in every functional, with a free spin and a search for lower electronic states. A charge counts only if it stays at the defect. Its periodic images are removed by this study's own solution of Komsa and Pasquarello's model, with a Gaussian charge and a fitted dipole between layers of calculated permittivity, lined up at the far atoms. As a check, HSE06 relaxed each state again in a cell of twice the area, without that search. A layer's band edges are calculated apart, in the same functional on a k-mesh, and lined up by the potential at its inner atoms. They are the bulk material's, and lack a thin layer's confinement, though a monolayer's are those of the lone sheet. A crystal's have r²SCAN's shift from spin–orbit coupling, which nothing else has, and a glass's lie in the tails of its bands. No energy has vibrations or temperature.", "known_errors": "Against 10 measured levels of dangling bonds at Si and SiC under SiO₂, HSE06 was 0.58 eV off on average (28% of the gap). That failed our check, as it did no better between like cases than predicting no change. On Si its +1/0 levels were on average 0.31 eV too low (28%), and its 0/−1 levels 0.13 eV too high (12%). On SiC those of a C adatom over a second-layer C, which may not be the measured centre, were 2.01 eV too high (62%). On the hollow site, which was tried afterwards, its +1/0 level was 0.43 eV too low (13%), and its 0/−1 level 0.92 eV too high (28%). Against 46 measured levels of main-group defects in bulk crystals, placed in the middle of such stacks' channels, HSE06 gave a value for 43, and was 0.13 eV off on average (7% of the gap). That missed our marks, but beat predicting no change between like cases. Against 24 measured levels of transition metals placed likewise, HSE06 was 0.18 eV off on average (13% of the gap). That passed our check. Against 9 measured levels in insulators, which are less surely assigned, HSE06 gave a value for 7, and was 0.54 eV off on average (8% of the insulator's calculated gap), mostly too low. That missed our marks, but beat predicting no change between like cases. Against 36 measured valence offsets at insulators, HSE06 was 0.73 eV off on average (36% of their size), mostly too low. That missed our marks, but beat predicting no change between like cases. HSE06's isotropic hyperfine couplings were a median of 22% from 9 measured ones. That missed our marks, but beat predicting no change between like cases. This stack's HSE06 barrier for holes from Al₀.₂₅Ga₀.₇₅N into amorphous Al₂O₃, at its (0001) face, is 0.77 eV (77%) under the median of 2 laboratories' measurements. This stack's HSE06 barrier for electrons from Al₀.₂₅Ga₀.₇₅N into amorphous Al₂O₃, at its (0001) face, is 0.64 eV (30%) under one laboratory's measurement. A 4×4 k-mesh moved r²SCAN's formation energies of seven defects by up to 0.03 eV (about 1%) in a stack on Si that is 12 Å wide, and a Si vacancy's by 0.18 eV (about 5%) in one of 11 Å. The search for forms had one round unless the method says two, and it can miss a lower one, above all in a glass. After one round, a harder search put some charge over 0.1 eV lower in r²SCAN in 18 of 70 random defects, by 0.55 eV on average (19% of those formation energies) and up to 1.3. After two, a third round did so in 8 of 50 others, by 0.47 eV on average (23% of those formation energies) and up to 1.0. A state with fewer than two unpaired electrons had our DFT code's light search for lower electronic states, and its standard one lowered none of 180 such states. In 139 defects, VASP's r²SCAN levels on the same structures differed by 0.02 eV on average (0.8% of the first layer's HSE06 gap).", "notes": ["No vacancy was annealed. An ionic glass can close up around an ionised one, so charge +2 may reach lower forms, which would raise its levels. In two bulk cells of amorphous IGZO, anneals gained 0.5 to 0.9 eV, though much of that may have been the glass's own ageing.", "The defect may have further levels in its own layer's wider gap, since a charge whose orbital lies in the bands of Al₀.₂₅Ga₀.₇₅N can't be kept on it here."], "conventions": "Edges, levels and orbitals count from each functional's own valence edge of Al₀.₂₅Ga₀.₇₅N, where that layer comes nearest to the defect. A formation energy has the Fermi level there, and exchanges atoms with O₂ molecules. Atoms keep their numbers in the clean stack. The near atoms' places count from the defect's centre, with z across the layers. Each is at its periodic image nearest that, so a bond may cross the cell's edge. An IAO charge is an atom's charge in our DFT code's intrinsic atomic orbitals. A distortion includes any shift of whole layers against each other, which so small a cell can exaggerate.", "the_site_in_the_clean_stack_in_HSE06": {"atoms": [{"atom": "O157", "bonds_angstrom": ["Al 1.770", "Ga 1.847", "Al 1.897"], "bond_angles_degrees": [91.1, 127.3, 129.1], "iao_charge": -0.85}], "distances_between_its_neighbours_angstrom": [2.62, 3.27, 3.35]}, "band_edges_eV": {"HSE06": {"Al₀.₂₅Ga₀.₇₅N": {"valence": 0.0, "conduction": 3.71}, "amorphous Al₂O₃": {"valence": -0.29, "conduction": 5.14}}, "HISS": {"Al₀.₂₅Ga₀.₇₅N": {"valence": 0.0, "conduction": 4.6}, "amorphous Al₂O₃": {"valence": -0.51, "conduction": 6.0}}, "TASK": {"Al₀.₂₅Ga₀.₇₅N": {"valence": 0.0, "conduction": 3.67}, "amorphous Al₂O₃": {"valence": -0.14, "conduction": 5.97}}, "r²SCAN": {"Al₀.₂₅Ga₀.₇₅N": {"valence": 0.0, "conduction": 2.89}, "amorphous Al₂O₃": {"valence": -0.03, "conduction": 4.34}}, "G₀W₀ from HSE06, in the bulk crystal, on HSE06's scale, with no like correction to the defect's levels": {"known_error": "G₀W₀'s edges aren't shown to be better than the hybrids'. It has no vertex terms or vibrations, its gap of Si is 1.41 eV, or 26% over the 1.12 measured at room temperature, and a start from r²SCAN made seven crystals' gaps 6 to 15% narrower.", "Al₀.₂₅Ga₀.₇₅N": {"valence": -0.83, "conduction": 3.65}}}, "lowest held charges as the Fermi level rises through the gap of Al₀.₂₅Ga₀.₇₅N": {"HSE06": ["+2", "0"], "HISS": ["+2", "0"], "TASK": ["+2", "0"], "r²SCAN": ["+2", "0"]}, "charge_transition_levels": [{"charges": "+2/+1", "eV": {"HSE06": 2.28, "HISS": 2.77, "TASK": 1.74, "r²SCAN": 1.61}, "against Al₀.₂₅Ga₀.₇₅N": {"in the gap": ["HSE06", "HISS", "TASK", "r²SCAN"]}, "in_HSE06": {"both_charges_can_be_the_lowest": false, "mass_weighted_distortion_angstrom_root_u": 4.7, "from the edges of Al₀.₂₅Ga₀.₇₅N, eV": {"over_valence": 2.28, "under_conduction": 1.43}, "from the edges of amorphous Al₂O₃, eV": {"over_valence": 2.58, "under_conduction": 2.86}, "at the fixed atoms of charge +2": {"vertical_level_eV": 3.7, "relaxation_energy_eV": 1.42}, "at the fixed atoms of charge +1": {"vertical_level_eV": 0.86, "relaxation_energy_eV": 1.43}, "eV in a cell of twice the area": 2.24}}, {"charges": "+2/0", "eV": {"HSE06": 2.16, "HISS": 2.66, "TASK": 1.7, "r²SCAN": 1.57}, "against Al₀.₂₅Ga₀.₇₅N": {"in the gap": ["HSE06", "HISS", "TASK", "r²SCAN"]}, "in_HSE06": {"both_charges_can_be_the_lowest": true, "mass_weighted_distortion_angstrom_root_u": 8.7, "note": "The two charges differ in their bonds, so the distortion and any relaxation energy include that rebonding, which may have a barrier.", "from the edges of Al₀.₂₅Ga₀.₇₅N, eV": {"over_valence": 2.16, "under_conduction": 1.55}, "from the edges of amorphous Al₂O₃, eV": {"over_valence": 2.46, "under_conduction": 2.98}, "eV in a cell of twice the area": 2.13}}, {"charges": "+1/0", "eV": {"HSE06": 2.04, "HISS": 2.56, "TASK": 1.66, "r²SCAN": 1.53}, "against Al₀.₂₅Ga₀.₇₅N": {"in the gap": ["HSE06", "HISS", "TASK", "r²SCAN"]}, "in_HSE06": {"both_charges_can_be_the_lowest": false, "mass_weighted_distortion_angstrom_root_u": 5.9, "note": "The two charges differ in their bonds, so the distortion and any relaxation energy include that rebonding, which may have a barrier.", "from the edges of Al₀.₂₅Ga₀.₇₅N, eV": {"over_valence": 2.04, "under_conduction": 1.67}, "from the edges of amorphous Al₂O₃, eV": {"over_valence": 2.34, "under_conduction": 3.1}, "at the fixed atoms of charge +1": {"vertical_level_eV": 3.52, "relaxation_energy_eV": 1.48}, "at the fixed atoms of charge 0": {"vertical_level_eV": 0.41, "relaxation_energy_eV": 1.63}, "eV in a cell of twice the area": 2.03}}], "U = E(q+1) + E(q−1) − 2E(q), in eV, by q": {"+1": {"HSE06": -0.24, "HISS": -0.21, "TASK": -0.08, "r²SCAN": -0.08}}, "charge_states": [{"charge": "+2", "formation_energy_eV": {"HSE06": 0.89, "HISS": 0.34, "r²SCAN": 2.31}, "in_HSE06": {"net_spin_moment_mu_B": 0, "atoms": [{"atom": "Al214", "bonds_angstrom": {"O177": 1.747, "O156": 1.786, "O206": 1.79, "O238": 1.856}, "bond_angles_degrees": [85.3, 98.8, 106.0, 109.9, 122.1, 137.1], "iao_charge": 1.35, "iao_charge_in_the_clean_stack": 1.35}, {"atom": "Ga142", "bonds_angstrom": {"N124": 1.876, "N128": 1.877, "N129": 1.88}, "bond_angles_degrees": [116.7, 120.8, 121.1], "iao_charge": 0.91, "iao_charge_in_the_clean_stack": 0.93}, {"atom": "Al200", "bonds_angstrom": {"O232": 1.807, "O161": 1.823, "O162": 1.843, "O278": 1.856, "O177": 1.878}, "iao_charge": 1.33, "iao_charge_in_the_clean_stack": 1.29}, {"atom": "O238", "bonds_angstrom": {"Al283": 1.829, "Al214": 1.856, "Al213": 1.929}, "bond_angles_degrees": [109.0, 123.3, 125.6], "iao_charge": -0.85, "iao_charge_in_the_clean_stack": -0.88}, {"atom": "Al279", "bonds_angstrom": {"O160": 1.786, "O180": 1.789, "O155": 1.796, "O156": 1.9}, "bond_angles_degrees": [90.5, 93.5, 107.4, 111.8, 112.9, 140.1], "iao_charge": 1.34, "iao_charge_in_the_clean_stack": 1.33}], "distances_across_the_defect_angstrom": {"Al214–Al200": 3.18, "Ga142–Al200": 3.99, "Al214–Ga142": 4.26}, "new_bonds_angstrom": {"Al214–O238": 1.86}, "broken_bonds_angstrom": {"O238–Al279": 2.29}, "largest_move_of_a_host_atom_angstrom": {"within 5 Å": 0.65, "beyond": 0.18}, "localised_orbitals": [{"eV": 3.48, "spin": "both", "filling": 0.0, "share_on_the_near_atoms": 0.63, "largest_shares": {"Ga142": 0.22, "N128": 0.06, "N124": 0.05, "Al200": 0.05}}], "included_correction_for_periodic_images_eV": 0.43, "near_atoms_angstrom": {"Al200": [1.64, 0.85, 1.07], "Ga142": [-0.45, 0.14, -2.25], "Al214": [0.19, -1.96, 1.4], "O177": [1.23, -0.71, 2.03], "O206": [-1.39, -1.23, 1.81], "O162": [1.4, 2.29, -0.06], "O161": [2.73, -0.11, -0.03], "O278": [0.39, 1.76, 2.08], "N128": [0.88, -1.17, -2.39], "O156": [0.95, -2.71, -0.04], "N129": [-0.03, 1.97, -2.43], "N124": [-2.23, -0.45, -2.33], "Ga146": [2.65, -0.59, -1.81], "Al276": [-3.04, -1.11, 1.02], "Al228": [0.28, 3.21, 1.06], "Al141": [0.51, -2.92, -1.79], "Al147": [1.73, 2.41, -1.8], "O232": [3.16, 1.07, 2.03], "O238": [0.17, -3.67, 2.1], "Al279": [1.96, -4.12, 0.74], "Al283": [0.48, -3.58, 3.9], "Al213": [-0.56, -5.23, 1.23], "O160": [3.55, -4.15, -0.07], "O155": [0.86, -5.4, 0.11], "O180": [2.73, -4.57, 2.29]}}, "change of HSE06's formation energy in a cell of twice the area, eV": 0.05}, {"charge": "+1", "formation_energy_eV": {"HSE06": 3.17, "HISS": 3.1, "r²SCAN": 3.92}, "in_HSE06": {"net_spin_moment_mu_B": 1, "atoms": [{"atom": "Al214", "bonds_angstrom": {"O177": 1.748, "O156": 1.791, "O206": 1.796, "O238": 1.893}, "bond_angles_degrees": [83.8, 99.8, 102.7, 110.2, 117.7, 142.1], "iao_charge": 1.32, "iao_charge_in_the_clean_stack": 1.35}, {"atom": "Ga142", "bonds_angstrom": {"N128": 1.953, "N124": 1.96, "N129": 1.975}, "bond_angles_degrees": [108.3, 110.0, 111.4], "iao_charge": 0.6, "iao_charge_in_the_clean_stack": 0.93}, {"atom": "Al200", "bonds_angstrom": {"O161": 1.822, "O232": 1.848, "O162": 1.857, "O278": 1.868, "O177": 1.885}, "iao_charge": 1.27, "iao_charge_in_the_clean_stack": 1.29}, {"atom": "O238", "bonds_angstrom": {"Al283": 1.823, "Al214": 1.893, "Al213": 1.923}, "bond_angles_degrees": [110.2, 122.8, 125.1], "iao_charge": -0.85, "iao_charge_in_the_clean_stack": -0.88}, {"atom": "Al279", "bonds_angstrom": {"O160": 1.789, "O180": 1.793, "O155": 1.797, "O156": 1.876}, "bond_angles_degrees": [90.4, 93.9, 107.5, 111.6, 112.0, 140.7], "iao_charge": 1.34, "iao_charge_in_the_clean_stack": 1.33}], "distances_across_the_defect_angstrom": {"Al214–Al200": 3.09, "Ga142–Al200": 3.45, "Al214–Ga142": 3.71}, "new_bonds_angstrom": {"Al214–O238": 1.89}, "broken_bonds_angstrom": {"O238–Al279": 2.3}, "largest_move_of_a_host_atom_angstrom": {"within 5 Å": 0.57, "beyond": 0.12}, "hirshfeld_spins": {"Ga142": 0.4, "Al200": 0.09, "N128": 0.07, "Al214": 0.07}, "hyperfine_couplings_MHz": [{"atom": "Ga142", "isotope": "Ga-69", "isotropic": 1470.3, "principal_values": [1379.2, 1380.0, 1651.8]}, {"atom": "N128", "isotope": "N-14", "isotropic": 24.0, "principal_values": [20.3, 20.4, 31.2]}, {"atom": "N124", "isotope": "N-14", "isotropic": 19.6, "principal_values": [16.6, 16.7, 25.4]}, {"atom": "N129", "isotope": "N-14", "isotropic": 15.2, "principal_values": [12.0, 12.1, 21.4]}], "localised_orbitals": [{"eV": 1.29, "spin": "up", "filling": 1.0, "share_on_the_near_atoms": 0.87, "largest_shares": {"Ga142": 0.4, "N128": 0.08, "N124": 0.07, "Al200": 0.07}}, {"eV": 3.24, "spin": "down", "filling": 0.0, "share_on_the_near_atoms": 0.79, "largest_shares": {"Ga142": 0.35, "Al200": 0.07, "N128": 0.06, "N124": 0.06}}], "included_correction_for_periodic_images_eV": 0.11, "near_atoms_angstrom": {"Ga142": [-0.41, 0.12, -1.73], "Al200": [1.58, 0.81, 1.0], "Al214": [0.15, -1.91, 1.33], "O177": [1.22, -0.72, 2.04], "O206": [-1.44, -1.25, 1.85], "O278": [0.37, 1.75, 2.06], "O161": [2.74, -0.14, -0.05], "O162": [1.45, 2.33, -0.05], "N128": [0.89, -1.18, -2.41], "O156": [0.96, -2.72, -0.05], "N129": [-0.02, 1.94, -2.4], "N124": [-2.19, -0.45, -2.31], "Ga146": [2.64, -0.61, -1.82], "Al228": [0.3, 3.19, 1.04], "Al276": [-3.04, -1.1, 1.0], "Al141": [0.52, -2.91, -1.81], "Al147": [1.72, 2.41, -1.8], "O232": [3.12, 1.06, 2.0], "O238": [0.14, -3.65, 2.08], "Al279": [1.95, -4.11, 0.73], "Al283": [0.47, -3.57, 3.87], "Al213": [-0.56, -5.22, 1.22], "O160": [3.55, -4.15, -0.07], "O155": [0.86, -5.4, 0.11], "O180": [2.71, -4.56, 2.29]}}, "change of HSE06's formation energy in a cell of twice the area, eV": 0.01}, {"charge": "0", "formation_energy_eV": {"HSE06": 5.22, "HISS": 5.66, "r²SCAN": 5.44}, "in_HSE06": {"net_spin_moment_mu_B": 0, "atoms": [{"atom": "Al214", "bonds_angstrom": {"O177": 1.76, "O206": 1.815, "O156": 1.825, "Ga142": 2.718}, "bond_angles_degrees": [93.2, 99.8, 106.6, 110.8, 119.0, 129.1], "iao_charge": 1.07, "iao_charge_in_the_clean_stack": 1.35}, {"atom": "Ga142", "bonds_angstrom": {"N128": 2.004, "N124": 2.029, "N129": 2.055, "Al214": 2.718}, "bond_angles_degrees": [88.8, 102.2, 103.5, 104.7, 111.6, 139.5], "iao_charge": 0.45, "iao_charge_in_the_clean_stack": 0.93}, {"atom": "Al200", "bonds_angstrom": {"O162": 1.822, "O232": 1.844, "O161": 1.849, "O278": 1.87, "O177": 1.884}, "iao_charge": 1.25, "iao_charge_in_the_clean_stack": 1.29}], "distances_across_the_defect_angstrom": {"Al214–Al200": 2.71, "Al214–Ga142": 2.72, "Ga142–Al200": 3.32}, "new_bonds_angstrom": {"Ga142–Al214": 2.72}, "largest_move_of_a_host_atom_angstrom": {"within 5 Å": 0.32, "beyond": 0.09}, "localised_orbitals": [{"eV": 0.84, "spin": "both", "filling": 1.0, "share_on_the_near_atoms": 0.86, "largest_shares": {"Ga142": 0.28, "Al214": 0.2, "N128": 0.1, "N124": 0.06}}], "included_correction_for_periodic_images_eV": 0.0, "near_atoms_angstrom": {"Al214": [0.1, -1.27, 0.83], "Ga142": [-0.38, 0.04, -1.5], "Al200": [1.61, 0.98, 0.98], "O177": [1.22, -0.56, 1.99], "O206": [-1.43, -1.21, 1.79], "O161": [2.74, -0.04, -0.06], "O278": [0.37, 1.87, 2.07], "O156": [0.87, -2.7, -0.02], "N128": [0.9, -1.2, -2.42], "O162": [1.44, 2.48, -0.04], "N129": [-0.03, 1.88, -2.36], "N124": [-2.18, -0.46, -2.29], "Ga146": [2.63, -0.6, -1.83], "Al276": [-3.04, -1.1, 0.98], "Al141": [0.51, -2.92, -1.79], "Al147": [1.7, 2.42, -1.8], "Al228": [0.25, 3.33, 1.07], "O232": [3.14, 1.14, 1.99]}}, "change of HSE06's formation energy in a cell of twice the area, eV": 0.0}], "to_add_to_HSE06's_formation_energies_eV": {"with O from amorphous Al₂O₃ that is in equilibrium with the element Al": -5.0}, "charges_tried_and_not_held": {"r²SCAN": {"−1": "an electron lay in the stack's own empty states, wholly or in part"}}, "agreement_of_the_functionals": {"formation_energies_of_one_sign": "3 of 3"}, "run_times": ["r²SCAN relaxation in our DFT code, 17 runs (284 to 285 atoms): 55 to 648 s each on 16 vCPUs (AMD EPYC, Intel Xeon, Intel Xeon 6975P-C, Intel Xeon Platinum 8259CL).", "search of the defect's forms with the learned potential PET-MAD, 2 runs (284 atoms): 152 to 404 s each on 16 vCPUs (AMD EPYC, Intel Xeon).", "r²SCAN single point with a search for lower states in our DFT code, 4 runs (284 to 285 atoms): 111 to 537 s each on 16 vCPUs (AMD EPYC, Intel Xeon).", "r²SCAN rough single points on the proposed forms in our DFT code, 4 runs (284 atoms): 110 to 289 s each on 16 vCPUs (AMD EPYC, AMD EPYC 9755, Intel Xeon).", "relaxations with a learned potential, and not DFT, 6 runs (284 atoms): 10 to 17 s each on one shared H100.", "HSE06 relaxation in our DFT code, 3 runs (284 to 285 atoms): 322 to 543 s each on 16 vCPUs (AMD EPYC, AMD EPYC 9755, Intel Xeon 6975P-C).", "HSE06 single point with a search for lower states in our DFT code (285 atoms): 36 s on one H200.", "HSE06 relaxation in our DFT code (284 atoms): 1,192 s on 32 vCPUs (Intel Xeon).", "HSE06 single point with a search for lower states in our DFT code, 7 runs (284 atoms): 684 to 1,651 s each on 32 vCPUs (AMD EPYC, AMD EPYC 9755, Intel Xeon).", "HISS single point with a search for lower states in our DFT code, 3 runs (284 atoms): 682 to 1,750 s each on 32 vCPUs (AMD EPYC, Intel Xeon).", "HISS single point with a search for lower states in our DFT code (285 atoms): 59 s on one H200.", "TASK single point with a search for lower states in our DFT code, 4 runs (284 to 285 atoms): 141 to 491 s each on 16 vCPUs (AMD EPYC, AMD EPYC 9755).", "HSE06 relaxation in our DFT code (570 atoms): 31 s on one H200.", "HSE06 relaxation in our DFT code, 3 runs (569 atoms): 36 to 75 s each on one H100."]}